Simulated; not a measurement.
{"formula": "Mg3TeO6", "space_group": "R3", "property": "point defect", "of": {"defect": "Mg on Te's site"}, "method": {"name": "DD-RSH-CAM supercell at one k-point, with the atoms held where r²SCAN left them after a search in PBEsol, and corrected for its size", "program": "VASP 6.6.1, with our DFT code for the band gap and the permittivities, and pydefect 0.10.1 for the correction"}, "notes": ["Charges from +2 to −4 were calculated, in a supercell of 80 atoms whose images lie 10.3 Å apart. There, at one mean-value k-point, away from Γ, VASP relaxed 28 defect structures with PBEsol, and then, with r²SCAN, the best at each charge that the defect held. A relaxation stops, often at its first step in the second functional, once it is predicted to gain under 4 meV more in the first or 8 meV in the second, and that gain is counted. One that runs out of steps may have up to 50 meV left. The size correction (after Kumagai and Oba) uses a static permittivity of 8.3 to 10.4 by axis.", "Each charge's spin was chosen at a k-point that splits degenerate levels, and in PBEsol unless another came close there, so a higher one may be the true one. Only the nearest neighbours are listed, so longer bonds may be left out.", "The remaining notes are on the crystal's structure and ground state.", "The gap in r²SCAN is typically 20 to 30% too narrow, by our tests."], "caution": "Some of these results are doubtful; see the notes after them.", "structure": {"cell": {"a": 5.146, "c": 13.839}, "sites": [["Mg", "3a", 0, 0, 0], ["Mg", "3a", 0, 0, 0.2104], ["Mg", "3a", 0, 0, 0.4938], ["Te", "3a", 0, 0, 0.6991], ["O", "9b", 0.0352, 0.6983, 0.7698], ["O", "9b", 0.0451, 0.372, 0.2761]], "relaxed_in": "r²SCAN", "starting_structure": "a calculated one from the Open Quantum Materials Database"}, "values": {"host_band_gap_eV": 7.03, "stable_charges": null, "transition_levels": [{"charges": "+2/0", "above_valence_band_eV": null, "below_conduction_band_eV": null}, {"charges": "0/-2", "above_valence_band_eV": null, "below_conduction_band_eV": null}, {"charges": "-2/-3", "above_valence_band_eV": null, "below_conduction_band_eV": null}, {"charges": "-3/-4", "above_valence_band_eV": 5.81, "below_conduction_band_eV": 1.22}]}, "ground_state": {"method": "r²SCAN", "program": "our DFT code", "energy_above_hull_meV_per_atom": 10, "magnetic_order": "none"}, "notes_on_the_results": {"notes": ["VASP then ran DD-RSH-CAM on eight of the defect's structures and on the perfect cell, with the atoms held. Those are the states that were stable in r²SCAN or might become so, and the hybrid hasn't tested any other charge. The valence-band top is the perfect cell's highest level, moved by r²SCAN's step from its k-point to the true top, and the gap of 7.0 eV is DD-RSH-CAM's by our DFT code. These values leave out spin–orbit coupling, which hardly changes the ground state's gap. DD-RSH-CAM's share of exact exchange falls from 100% at short range to 31% at long range, which is the inverse of the crystal's electronic permittivity, and is half way between at 0.3 Å.", "The study in r²SCAN has these doubts. At a charge of +1, but for the move of the valence-band top to HSE06's, holes are bound hardly more deeply than in the perfect crystal, if at all, and may lie on the host. So that charge isn't counted. At a charge of −2 the second hole comes out 1.85 eV less deep than the first, but from plain r²SCAN, which tends to spread such carriers. So that charge may well lie lower, and its energy and levels aren't settled. That charge may be the lowest in mid-gap, so the energy there isn't settled. By this method a hole also traps itself in the perfect crystal, by 0.99 eV, so no more than the rest of its depth binds it to the defect. Whether a charge more positive than −2 is stable isn't known, since that turns on an energy that this method can't give. The hybrid ran only on its structures, so a level beside a charge of +1 and −2 isn't settled here either.", "As the Fermi level rises through the gap, the defect's charge seems to go from +2 to 0, then −2, then −3, then −4. (+2/0) isn't settled, and came out 2.84 eV above the valence-band top and 4.19 eV below the conduction-band bottom. It takes more than one electron at once, but there the charge +1 lies 0.01 eV higher, so near that a negative U isn't shown. (0/−2) isn't settled, and came out 3.71 eV above the valence-band top and 3.32 eV below the conduction-band bottom. It takes more than one electron at once (negative U), and there the charge −1 lies 0.19 eV higher. (−2/−3) isn't settled, and came out 4.72 eV above the valence-band top and 2.31 eV below the conduction-band bottom. (−3/−4) lies 5.81 eV above the valence-band top and 1.22 eV below the conduction-band bottom.", "Counting from the valence-band top, the study from r²SCAN's energies, in HSE06's gap of 5.0 eV, has (+2/+1) at 0.85 eV; (+1/0) at 1.30 eV; (0/−1) at 2.03 eV; (−1/−2) at 2.60 eV; (−2/−3) unsettled at 3.02 eV; (−3/−4) at 4.87 eV. That puts (+2/+1) 4.19 eV, (+1/0) 3.74 eV, (0/−1) 3.01 eV, (−1/−2) 2.44 eV and (−3/−4) 0.17 eV below HSE06's conduction-band bottom. That study's energy at a charge of −3 isn't plain r²SCAN's, whose self-interaction tends to spread a carrier. The trapped hole's energy is taken from its orbital, as calculated in the same structure without that carrier. Not all of that study's levels are settled.", "At a charge of −4, it has 6 O at 2.03 to 2.15 Å, where Te had 6 O at 1.92 to 1.95 Å. At a charge of −3, with one unpaired electron and 85% of the atoms' spin on one O, it has 5 O at 1.95 to 2.12 Å, where Te had 6 O at 1.92 to 1.95 Å (of which 1 O is now 2.41 Å away). At a charge of −2, with two unpaired electrons and 80% of the atoms' spin on two O, it has 6 O at 1.97 to 2.28 Å, where Te had 6 O at 1.92 to 1.95 Å, and lies 0.3 Å off the site. At a charge of 0, with four unpaired electrons and 85% of the atoms' spin on four O, it has 6 O at 1.98 to 2.27 Å, where Te had 6 O at 1.92 to 1.95 Å. At a charge of +2, with six unpaired electrons and 90% of the atoms' spin on six O, it has 6 O at 2.02 to 2.09 Å, where Te had 6 O at 1.92 to 1.95 Å.", "At a charge of −1, DD-RSH-CAM leaves a force of 1.7 eV/Å, net of any in the perfect cell, on an atom of a localised state that misses being stable by 0.19 eV, so that state might gain up to some tenths of an eV by relaxing. With self-interaction taken out, the study in r²SCAN traps a hole 4.87 eV from the valence-band top, at a charge of −3. Methods can differ by half an eV or more on such a carrier, even on one structure.", "At a charge of −4 at least one starting structure didn't settle, or rearranged the whole cell, and is left out.", "In the study in r²SCAN, the last electron at a charge of −4 is bound hardly more deeply, if at all, than one that traps itself in the perfect crystal, which gains 0.63 eV with its self-interaction avoided. So it may belong or pass to the host, and that charge may not be stable. In our tests on nine oxides of Zn, Cd or main-group metals, DD-RSH-CAM's gap was always wider than the measured one, by 0.7 eV on average. So this gap may be too wide, and levels may lie nearer one edge or both than is given.", "The remaining notes are on the crystal's structure and ground state.", "The crystal lies 10 meV per atom above another structure of this formula, one from the Materials Project in space group R-3."], "on_the_method": {"known_error": "This sort of defect wasn't checked systematically, but donors' levels deeper than 0.1 eV were 0.4 eV from measured ones on average, and anion vacancies' 0.2 eV."}}, "run_times": {"this_property": ["Our DFT code, r²SCAN DFPT permittivity and Born charges with their ground state (10 atoms, 98 k-points, further k-points of its own for the field's response): 10 s on 16 vCPUs (AMD EPYC).", "Our DFT code, RPA@r²SCAN dielectric matrix at one q-point with its ground state (10 atoms, 4 k-points, 950 empty bands, 150 eV screening cutoff): 7 s on 16 vCPUs (Intel Xeon).", "Our DFT code, DD-RSH-CAM single point (10 atoms, 4×4×4 k-mesh): 20 s on 16 vCPUs (Intel Xeon).", "Our DFT code, DD-RSH-CAM's screened stand-in single point with band energies (10 atoms, 4×4×4 k-mesh, bands at 2 k-points): 31 s on 16 vCPUs (Intel Xeon).", "Our DFT code, r²SCAN single point (10 atoms, 98 k-points): 8 s on 4 vCPUs (Intel Xeon).", "Our DFT code, HSE06 single point with band energies (10 atoms, 4×4×4 k-mesh, bands at 2 k-points): 26 s on 16 vCPUs (Intel Xeon).", "Our DFT code, r²SCAN single point with band energies (10 atoms, 6×6×6 k-mesh, bands at 4 k-points): 10 s on 4 vCPUs (Intel Xeon).", "Our DFT code, r²SCAN DFPT Γ-point phonons, permittivity and Born charges with their ground state (10 atoms, 98 k-points, further k-points of its own for the field's response): 26 s on 16 vCPUs (Intel Xeon).", "pydefect, finite-size charge corrections, 42 runs: 1 to 4 s each on 4 vCPUs, summing to 98 s.", "Its runs, timed or not, include those on the perfect crystal, and the semilocal search for the defect's structures."]}}